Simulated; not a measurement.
{"material": "amorphous Sb₂₀Ge₁₉S₄₅Te₁₆", "family": "infrared chalcogenide glasses", "design": {"base": "S", "second": "Te", "second_percent": 16, "third": "Sb", "third_percent": 20, "fourth": "Ge", "fourth_percent": 19}, "nominal_atomic_percent": {"Ge": 19.0, "S": 45.0, "Sb": 20.0, "Te": 16.0}, "method": "One cell of this glass, which learned potentials quenched from the melt and DFT then relaxed. One cell's values scatter about the glass's. The melts were cooled under a load, which was chosen to bring six trial glasses near their measured densities. So fast a quench leaves more disorder than a real glass has, and the composition may really crystallise or unmix. VASP then calculated the cells in r²SCAN+rVV10 at one k-point, without spin. A cell counts as relaxed if no force is over 0.15 eV/Å. A learned potential proposes how the ions follow a strain or a field, and directions in which it slides are pinned. That can leave one cell's modulus a fifth too high. The moduli are Voigt's averages, an upper bound. Neighbours are counted within 0.4 Å of the sum of their covalent radii but not across four-membered rings, and their means are over the atoms. The mean bond length averages each kind of bond's median. The formation energy is from the elements' crystals and molecules, whose runs had their own cutoff and k-meshes, with no correction. The electrons' responses are plain r²SCAN's. The spectrum is of independent electrons on a finer mesh, with the empty bands raised by HSE06's shift. Tauc's line is fitted where α is 100,000 to 400,000 per cm. The index is at 1550 nm, from that spectrum alone. The index leaves out the defects' absorption, below the Tauc gap or under 0.25 eV in r²SCAN. A nearly gapless cell's index can be a fifth from the others'.", "check_against_measurements": {"summary": "Against measurements on chalcogenide films and glasses, this method's mean error, and its root-mean-square error in a change, were: density 3% low and 4% (32 cases, and 1 with no value); Young's modulus 14% low and 20% (32 cases); index 7% high and 11% (18 cases); dielectric constant κ 4% high and 24% (8 cases, and 2 with no value); Tauc gap 22% low and 29% (27 cases). Over amorphous materials of all sorts, they were 1% high and 2% for 50 bond lengths, and 1% high and 13% for 53 coordination numbers. Between like materials the Tauc gap did no better than predicting no change. There were too few cases to judge dielectric constant κ. No formation energy or thermal conductivity was compared.", "properties": {"density": {"bar": "met", "least_change_taken_as_resolved": "10%"}, "Young's modulus": {"bar": "missed, with an error in a change of 20%, against a bar of 13% and 44% for predicting no change", "least_change_taken_as_resolved": "22%"}, "refractive index": {"bar": "missed, with an error in a change of 11%, against a bar of 3.5% and 22% for predicting no change", "least_change_taken_as_resolved": "13%"}, "mean bond length": {"bar": "missed, with an error in a change of 2.7% among films, against a bar of 2% and 22% for predicting no change", "least_change_taken_as_resolved": "4%"}, "mean coordination number": {"bar": "missed, with an error in a change of 13% (15% among films), against a bar of 10% and 69% for predicting no change", "least_change_taken_as_resolved": "17%"}}, "failed": {"Tauc gap, between like materials": "an error in a change of 29%, against a bar of 9% and 24% for predicting no change"}}, "atoms_in_the_cell": {"Ge": 19, "S": 45, "Sb": 20, "Te": 16}, "density_g_per_cm3": 4.221, "youngs_modulus_gpa": 19.464, "mean_coordination": 2.62, "mean_bond_length_angstrom": 2.485, "formation_energy_ev_per_atom": -0.167, "bulk_modulus_gpa": 15.898, "shear_modulus_gpa": 7.51, "failures": [], "structure_from_the_learned_potential": {"cubic_cell_side_angstrom": 14.223, "positions_angstrom": {"Ge": [[1.948, 11.794, 6.805], [11.311, 2.38, 5.262], [5.566, 6.651, 1.17], [0.781, 9.734, 9.333], [2.66, 12.409, 10.191], [7.302, 13.753, 0.134], [8.46, 9.044, 4.618], [3.213, 0.929, 8.432], [11.724, 7.061, 7.344], [3.462, 3.861, 6.702], [8.409, 0.053, 8.69], [3.324, 3.493, 11.727], [2.299, 4.943, 0.342], [9.416, 5.191, 9.791], [10.15, 5.746, 5.78], [0.848, 1.989, 13.691], [8.204, 7.067, 12.675], [12.443, 8.004, 0.894], [8.929, 0.013, 6.304]], "S": [[1.123, 3.146, 11.744], [8.986, 1.956, 9.725], [2.576, 0.598, 13.792], [8.616, 10.643, 12.965], [6.031, 4.471, 2.913], [11.58, 1.641, 3.184], [1.278, 10.913, 11.149], [2.638, 3.218, 4.689], [9.22, 3.977, 1.695], [9.487, 3.569, 5.772], [2.136, 3.005, 8.253], [5.456, 11.922, 4.884], [3.92, 5.297, 10.561], [11.525, 6.232, 14.208], [1.514, 6.392, 13.026], [2.017, 13.969, 6.164], [11.118, 0.531, 6.528], [13.326, 8.994, 13.272], [3.06, 6.399, 1.866], [7.429, 14.08, 12.168], [5.719, 8.016, 3.097], [4.224, 12.637, 11.741], [0.025, 11.111, 7.712], [3.995, 3.739, 13.856], [1.575, 0.075, 9.83], [13.912, 12.508, 0.681], [2.563, 8.573, 8.636], [0.804, 3.518, 1.178], [4.764, 2.002, 10.882], [8.516, 6.138, 7.744], [3.63, 11.691, 8.282], [8.709, 6.649, 4.158], [11.818, 5.388, 3.613], [5.926, 12.357, 1.073], [2.552, 13.188, 2.816], [8.682, 12.053, 5.965], [2.293, 10.299, 5.163], [6.27, 13.841, 8.952], [8.375, 7.523, 0.605], [13.41, 8.252, 9.633], [9.429, 13.537, 0.936], [3.386, 6.07, 6.751], [6.769, 1.589, 0.841], [6.757, 8.846, 6.232], [0.007, 7.392, 2.11]], "Sb": [[6.508, 12.228, 10.831], [10.594, 11.827, 13.804], [7.532, 9.937, 0.849], [5.392, 0.951, 5.276], [4.407, 2.59, 3.079], [13.862, 10.986, 2.667], [1.404, 6.474, 8.25], [8.802, 2.542, 13.987], [11.645, 3.712, 1.748], [1.688, 8.159, 0.522], [3.769, 11.08, 3.365], [2.148, 12.575, 0.435], [6.225, 6.235, 4.749], [0.419, 0.48, 4.375], [8.343, 8.615, 8.062], [7.615, 12.139, 3.68], [5.999, 4.007, 10.109], [11.455, 1.795, 9.719], [14.177, 5.001, 4.26], [12.793, 6.868, 12.009]], "Te": [[11.907, 4.559, 9.012], [12.671, 0.988, 13.795], [7.159, 4.625, 12.832], [12.752, 12.616, 4.619], [13.682, 2.888, 6.198], [10.582, 9.365, 6.434], [9.8, 12.141, 9.354], [11.865, 3.156, 12.158], [6.174, 8.244, 11.492], [7.936, 0.926, 4.019], [14.041, 7.358, 5.933], [5.988, 3.263, 6.832], [11.4, 13.15, 11.362], [10.137, 7.66, 10.978], [5.036, 9.179, 13.802], [11.253, 9.734, 2.401]]}}, "structure_relaxed_by_dft": {"cubic_cell_side_angstrom": 14.214, "positions_angstrom": {"Ge": [[1.974, 11.866, 6.736], [11.406, 2.439, 5.214], [5.702, 6.721, 0.903], [0.73, 9.833, 9.276], [2.568, 12.552, 10.129], [7.2, 13.77, 0.033], [8.549, 9.0, 4.51], [3.432, 1.27, 8.805], [11.95, 7.072, 7.231], [3.718, 4.054, 6.927], [8.507, 0.093, 8.645], [3.054, 3.453, 11.906], [2.204, 4.6, 0.681], [9.774, 5.096, 9.9], [10.17, 5.791, 5.828], [0.501, 1.726, 13.817], [8.053, 6.958, 12.356], [12.447, 8.107, 0.957], [9.067, 0.03, 6.256]], "S": [[0.828, 3.079, 11.983], [9.091, 2.015, 9.638], [2.162, 0.286, 13.48], [8.254, 10.632, 12.664], [6.335, 4.315, 2.976], [11.584, 1.598, 3.158], [1.1, 11.119, 11.062], [2.931, 3.729, 4.827], [9.361, 3.803, 1.378], [9.608, 3.572, 5.886], [2.201, 3.214, 8.3], [5.445, 12.123, 4.9], [3.443, 5.542, 11.139], [11.387, 6.366, 0.119], [1.166, 6.008, 13.489], [2.062, 14.007, 6.082], [11.217, 0.611, 6.556], [13.414, 8.906, 13.308], [2.966, 6.082, 2.162], [7.328, 14.134, 12.055], [5.801, 7.959, 2.963], [4.177, 12.728, 11.658], [0.024, 11.168, 7.581], [3.884, 3.488, 13.993], [1.552, 0.253, 9.778], [13.909, 11.961, 0.634], [2.592, 8.733, 8.708], [0.864, 3.003, 1.513], [4.525, 2.197, 10.859], [8.624, 6.129, 7.64], [3.604, 11.785, 8.277], [8.792, 6.616, 4.083], [11.849, 5.179, 3.653], [5.722, 12.344, 0.789], [2.504, 13.016, 2.716], [8.9, 12.066, 5.727], [2.428, 10.28, 5.212], [6.325, 14.014, 8.858], [8.074, 7.511, 0.296], [13.449, 8.251, 9.572], [9.279, 13.279, 0.866], [3.824, 6.224, 7.357], [6.821, 1.562, 0.851], [6.838, 8.878, 6.135], [14.075, 7.442, 2.364]], "Sb": [[6.42, 12.301, 10.683], [10.329, 11.586, 13.591], [7.098, 10.062, 0.626], [5.475, 1.012, 5.482], [4.525, 2.699, 3.252], [13.936, 10.846, 2.847], [1.566, 6.537, 8.532], [8.997, 2.372, 13.675], [11.807, 3.562, 1.591], [1.739, 7.845, 0.817], [3.883, 11.03, 3.387], [2.106, 12.307, 0.345], [6.324, 6.212, 4.635], [0.509, 0.422, 4.225], [8.415, 8.579, 7.974], [7.568, 12.285, 3.643], [5.597, 4.887, 10.136], [11.564, 1.997, 9.952], [0.035, 4.957, 4.118], [12.668, 6.744, 12.159]], "Te": [[12.175, 4.586, 8.751], [12.357, 0.791, 14.196], [7.09, 4.51, 12.636], [12.732, 12.707, 4.584], [13.843, 2.781, 6.057], [10.745, 9.334, 6.301], [9.94, 12.199, 9.29], [11.227, 3.764, 12.136], [6.293, 7.742, 10.58], [7.953, 1.028, 4.035], [0.161, 7.172, 5.959], [6.184, 3.256, 7.013], [11.284, 13.321, 11.469], [10.21, 7.69, 10.981], [4.734, 9.05, 13.848], [11.267, 9.865, 2.436]]}}, "run_times": ["melt and quench on a learned NEP in LAMMPS, and an anneal on PET-MAD-S 1.6, 6 runs (100 atoms): 692 to 1,463 s each on 4 vCPUs (AMD EPYC, Intel Xeon).", "r²SCAN+rVV10 relaxation in VASP, 6 runs (100 atoms): 647 to 1,716 s each on 16 vCPUs (AMD EPYC, Intel Xeon).", "r²SCAN response to a field in VASP, 4 runs (100 atoms): 1,034 to 3,079 s each on 16 vCPUs (AMD EPYC, Intel Xeon).", "r²SCAN+rVV10 force constants in VASP, 3 runs (100 atoms): 581 to 1,011 s each on 16 vCPUs (AMD EPYC, Intel Xeon).", "r²SCAN+rVV10 elastic constants in VASP, 5 runs (100 atoms): 947 to 1,318 s each on 16 vCPUs (AMD EPYC, Intel Xeon).", "HSE06 levels in VASP, 4 runs (100 atoms): 208 to 229 s each on 16 vCPUs (AMD EPYC).", "r²SCAN optical spectrum in VASP, 4 runs (100 atoms): 644 to 836 s each on 16 vCPUs (AMD EPYC, Intel Xeon).", "r²SCAN+rVV10 force constants in VASP, with no result: 266 s on 16 vCPUs (Intel Xeon).", "r²SCAN+rVV10 elastic constants in VASP, with no result: 1,709 s on 16 vCPUs (AMD EPYC)."]}